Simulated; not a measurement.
{"formula": "Y2Cu3Au", "space_group": "Imm2", "property": "electric field gradients and quadrupole couplings", "method": {"name": "r²SCAN", "program": "dft", "known_error": "These runs use's own PAW data, which differ from the ground state's."}, "notes": ["The gradients are for atoms at rest. Vzz is the tensor's principal value of largest size. A coupling is the size of eQVzz/h, for the isotope's tabulated quadrupole moment Q (Stone, IAEA, INDC(NDS)-0833, 2021). A site's number counts its element's sites in the structure's order.", "Spin–orbit coupling is left out, which can move the gradients at and beside Au. In our tests it moved some heavy elements' by next to nothing, and Bi's in Bi₂Se₃ by over half."], "caution": "Some of these results are doubtful; see the notes after them.", "values": {"sites": {"Y1": {"Vzz_1e21_V_per_m2": 1.86, "asymmetry": 0.14}, "Y2": {"Vzz_1e21_V_per_m2": 2.04, "asymmetry": 0.57}, "Cu1": {"Vzz_1e21_V_per_m2": 5.1, "asymmetry": 0.86, "isotope": "63Cu", "quadrupole_coupling_size_MHz": 27.1, "highest_NQR_line_MHz": 15.2}, "Cu2": {"Vzz_1e21_V_per_m2": 6.7, "asymmetry": 0.57, "isotope": "63Cu", "quadrupole_coupling_size_MHz": 35.6, "highest_NQR_line_MHz": 18.8}, "Cu3": {"Vzz_1e21_V_per_m2": -5.42, "asymmetry": 0.96, "isotope": "63Cu", "quadrupole_coupling_size_MHz": 28.8, "highest_NQR_line_MHz": 16.5}, "Au": {"Vzz_1e21_V_per_m2": -30.1, "asymmetry": 0.81, "Vzz_axis": "along c (towards a neighbouring Cu)", "isotope": "197Au", "quadrupole_coupling_size_MHz": 398, "highest_NQR_line_MHz": 220}}}, "structure": {"cell": {"a": 3.842, "b": 3.889, "c": 15.692}, "sites": [["Y", "2a", 0, 0, 0], ["Y", "2b", 0, 0.5, 0.2603], ["Cu", "2a", 0, 0, 0.4239], ["Cu", "2a", 0, 0, 0.5759], ["Cu", "2b", 0, 0.5, 0.8401], ["Au", "2b", 0, 0.5, 0.6757]], "relaxed_in": "r²SCAN", "starting_structure": "a calculated one from the Alexandria database"}, "ground_state": {"method": "r²SCAN", "program": "dft", "energy_above_hull_meV_per_atom": 78, "magnetic_order": "none"}, "notes_on_the_results": {"notes": ["By Löwdin's projections in the DFT code, Au's d orbitals hold 9.64 electrons, and dxy + dx²−y² − (dxz + dyz)/2 − dz² is +0.01, with z along the axis of Vzz. These counts move charge from anions to cations, so they compare only between sites with like neighbours, and to about 0.03 electron. A positive imbalance makes Vzz more positive, but uneven p orbitals, which aren't counted, often outweigh it.", "The gradient at Au is less sure than the known error says. Those of linear gold(I) were 11 to 38% too small, and those of square-planar gold(III) up to 1.9 mm/s off, most of all where the measured one is near zero.", "At Y1, Y2, Cu1, Cu2 and Cu3, a coarser mesh of k-points may change the gradient by up to a quarter, or by 0.04 × 10²¹ V/m² where it is small.", "Where the asymmetry is near 1, Vzz's sign and axis say little."]}, "run_times": {"this_property": ["r²SCAN single point with electric field gradients (6 atoms, 3,456 k-points): 74 s on 4 vCPUs (Intel Xeon).", "r²SCAN single point with electric field gradients on a coarser k-mesh as a check (6 atoms, 1,600 k-points): 78 s on 4 vCPUs (Intel Xeon).", "r²SCAN single point (6 atoms, 800 k-points): 85 s on 4 vCPUs (Intel Xeon).", "Together these used 16 vCPU-minutes."]}}